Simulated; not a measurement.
{"formula": "Mg7Au2Sn", "space_group": "I4/mmm", "property": "relaxed structure and formation energy", "method": {"name": "r²SCAN", "program": "our DFT code", "known_error": "On alloys and other crystals with few anions or none in our tests, it missed measured formation enthalpies by 0.05 eV per atom and volumes by 1.5% on average. Its competing phases and elements may have used any of our builds. Put on one zero, their energies agreed within 0.13 meV per atom in nine of ten, but about one magnetic run in fifty ended in another state."}, "notes": ["A learned potential took the relaxation's first steps, and DFT finished it. No distortion of lower symmetry was looked for, except any that an order of spins or orbitals brings, so the crystal may be unstable against one.", "The values with spin–orbit coupling rest on a further run, with no atom moved. All the others leave it out. In our tests on six compounds, our DFT code and VASP differed by 0.01 eV per atom on average in the coupling's effect on the formation energy.", "The hull is built from a list of measured and predicted phases of these elements, in the same method. Most of those were relaxed by a learned potential and then loosely by DFT, which in a few left the potential's cell as it was.", "In our tests the cohesive energies of 22 transition metals missed by 0.4 eV per atom on average, and a compound carries its elements' errors in proportion.", "The states at the Fermi level are averaged over about 0.1 eV.", "A label such as Mg1 counts that element's sites, in the structure's order.", "The formation energy is relative to hcp Mg, fcc Au and grey Sn.", "Our list of phases has no other structure of this formula, so none was compared.", "r²SCAN puts grey tin, the reference for Sn, about 0.1 eV per atom too far below white tin, the metal (against the real difference in Mehl et al., arXiv:2010.07168). So a metal's formation energy can be about 0.1 eV too high for each Sn atom, as our fit to measured intermetallics also finds, with a wide scatter. That changes its energy above the hull only where elemental Sn is a competing phase."], "values": {"formation_energy_eV_per_atom": -0.365, "energy_above_hull_meV_per_atom": 40, "cohesive_energy_eV_per_atom": 2.57, "band_gap_eV": 0.0, "states_at_fermi_level_per_eV_per_atom": 0.31, "unenhanced_sommerfeld_coefficient_mJ_per_K2_per_mol_of_atoms": 0.73, "density_g_per_cm3": 5.22, "volume_Å3_per_atom": 21.73, "magnetic_order": "none", "formation_energy_with_spin_orbit_eV_per_atom": -0.38, "band_gap_with_spin_orbit_eV": 0.0, "states_at_fermi_level_with_spin_orbit_per_eV_per_atom": 0.3, "dimensions_of_bonding": 3, "is_polar": false, "nearest_neighbours_Å": {"Mg–Au": 2.7, "Mg–Mg": 3.09, "Mg–Sn": 3.12}, "neighbours": {"Mg1": "8 Mg at 3.12 Å and 4 Sn at 3.23 Å", "Mg2": "4 Au at 2.82 Å and 6 Mg (2 at 3.09 and 4 at 3.23 Å)", "Mg3": "2 Au at 2.70 Å (116° apart), 7 Mg (1 at 3.09, 2 at 3.12 and 4 at 3.23 Å) and 2 Sn at 3.12 Å", "Au": "8 Mg (4 at 2.70 and 4 at 2.82 Å) [cube]", "Sn": "12 Mg (8 at 3.12 and 4 at 3.23 Å) [cuboctahedron]"}, "lowest_mixture_of_other_formulas": [{"formula": "Mg3Au", "space_group": "P-3c1", "share_of_atoms": 0.4, "formation_energy_eV_per_atom": -0.434, "structure_is_from": "the Materials Project"}, {"formula": "Mg2Sn", "space_group": "Fm-3m", "share_of_atoms": 0.3, "formation_energy_eV_per_atom": -0.26, "structure_is_from": "the Materials Project"}, {"formula": "Mg2Au", "space_group": "Pnma", "share_of_atoms": 0.3, "formation_energy_eV_per_atom": -0.512}], "energy_above_that_mixture_meV_per_atom": 40}, "structure": {"cell": {"a": 4.562, "c": 20.881}, "sites": [["Mg", "2a", 0, 0, 0], ["Mg", "4d", 0, 0.5, 0.25], ["Mg", "8g", 0, 0.5, 0.1022], ["Au", "4e", 0, 0, 0.1709], ["Sn", "2b", 0, 0, 0.5]], "relaxed_in": "r²SCAN", "before_relaxation": {"source": "a calculated one from the Alexandria database", "space_group": "I4/mmm", "cell": {"a": 4.58, "c": 21.221}, "sites": [["Mg", "2a", 0, 0, 0], ["Mg", "4d", 0, 0.5, 0.25], ["Mg", "8g", 0, 0.5, 0.1021], ["Au", "4e", 0, 0, 0.1724], ["Sn", "2b", 0, 0, 0.5]]}}, "notes_on_the_results": {"notes": ["The relaxed crystal is itself among the listed phases, one from Alexandria.", "No moments survive from a start with parallel spins."]}, "run_times": {"relaxation_and_ground_state": ["The learned potential PET-MAD, first guess at the structure, which DFT may not use (10 atoms): 14 s on 4 vCPUs (AMD EPYC).", "Our DFT code, r²SCAN single point, 4 runs (10 atoms): from 4 s (144 k-points, light settings) to 16 s (512 k-points) on 4 vCPUs, summing to 39 s.", "Our DFT code, r²SCAN relaxation (10 atoms, 243 k-points, 5 steps): 11 s on 16 vCPUs (AMD EPYC).", "Our DFT code, r²SCAN single point with band energies (10 atoms, 243 k-points, bands at 127 k-points): 31 s on 4 vCPUs (Intel Xeon Platinum 8488C).", "Our DFT code, r²SCAN single point with density of states (10 atoms, 147 k-points, 1,176-point k-mesh for the density of states): 10 s on 4 vCPUs (Intel Xeon 6975P-C).", "Our DFT code, r²SCAN+SOC single point with density of states (10 atoms, 147 k-points, 1,176-point k-mesh for the density of states): 51 s on 4 vCPUs (Intel Xeon Platinum 8488C).", "Together these used 13 vCPU-minutes."]}}